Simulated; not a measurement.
{"step": "CH3CH(CH3)NCHCHNC(CH2)CH3* → CH3CH(CH3)NCHCHNC(CH)CH3* + H*", "face": "CoAl(110)", "about": "Part of a network of reactions for the thermal atomic layer deposition of CoAl on itself. The slab was cut from the crystal at rev-vdW-DF2's lattice (a = 2.839 Å), and is 6.2 Å thick, with its lowest 50% of atoms held and Al and Co outermost. It's the face that NiAl and RhAl have lowest in rev-vdW-DF2, and its surface energy is 5% above that of CoAl's own lowest, (210), at the middle of the film's range of chemical potentials. In rev-vdW-DF2's tests of this slab with Cl, CO and an adatom, a finer k-mesh than the energies' moved an energy of adsorption by up to 0.02 eV (0.8%), a wider cell (where the site was the same) by 0.006 eV (0.3%), and more held layers by 0.04 eV (1.9%), where the percentages are of those energies' mean size. The clean slab has no moment in rev-vdW-DF2, but r²SCAN+rVV10 has a magnetic state that is 41 meV an atom lower, which isn't used.", "method": "Plane-wave PAW DFT in our DFT code. rev-vdW-DF2 made the structures and vibrations, from starts that learned potentials proposed, and r²SCAN+rVV10, optB88-vdW and RPBE are single points on those structures. optB88-vdW is close kin to rev-vdW-DF2, so their agreement shows little, and RPBE has no dispersion, so it binds large fragments too weakly. A star marks what is adsorbed. Each fragment is alone in its cell on a clean face, where a film that grows is crowded and rough. Energies are electronic, with no zero-point energy unless they say so. The slab is Al56Co56, with its lowest 56 atoms held, in a cell of 1.60 nm² by 25 Å, with a dipole correction. Its k-mesh is 2×2 shifted for structures and 2×2 shifted for energies, which are extrapolated from a Gaussian smearing of 0.2 eV. Each energy had a search for lower electronic states. rev-vdW-DF2's also tested for a magnet, and the other methods have spin only where it found one. Wavenumbers are with the slab held still, so by the reduced mass the stretch of a bond to one of its atoms is too low, by up to about half where that atom is much the lighter. Reactants and products are each at their lowest found, and apart, from runs that aren't among those timed here. Free molecules and solids were relaxed in rev-vdW-DF2 too, in cells and meshes of their own, and each method has one cutoff for them and the slab. Atoms count as bonded within 1.22 times the sum of their covalent radii plus 0.1 Å, and hollows of different stacking aren't told apart.", "search": "The learned potential PET-MAD began 18 scans and 40 guesses with the bonds half made, and refined the lowest, which it also tried at 24 other places. Another learned potential climbed from 32 copies of the lowest tops. DFT tried 3 of the lowest paths, and a lower one may exist. Moves between sites and conformers are taken to be faster than the step. One calculator jumped between all these structures, which is the likely cause of any warning on its trajectory's energy.", "known_errors": ["Against 15 barriers of small molecules on Ru, Rh, Ir and NiAl, derived from measurements (three are those of functionals that match molecular beams, one of them RPBE), the mean absolute error was 0.41 eV (46% of the mean size) in rev-vdW-DF2, 0.50 (55%) in r²SCAN+rVV10, 0.35 (39%) in optB88-vdW and 0.16 (18%) in RPBE. On average rev-vdW-DF2 put the 7 from the gas 0.56 eV (77%) too low, the 5 splittings on the surface 0.29 eV (31%) too low and the 3 recombinations 0.28 eV (22%) too high. In rev-vdW-DF2, 29 differences between them of over 0.2 eV (0.87 on average) were 58% off, and 86% had the right sign. So rev-vdW-DF2 missed our pass mark (0.2 eV and 25%, with differences under 50% off and 85% right in sign). RPBE met it. Trends between faces are barely tested. No measured case had a halogen, a precursor or a large ligand, or was on Mo or a silicide.", "A random 162 steps were searched again on PET-MAD alone, about three times as hard and from another seed. In rev-vdW-DF2 its top was over 0.1 eV lower (about 14% of a typical barrier) in 24, and that much higher in 11. Only 10 of the lower ones were converged saddles that lead to the products, and those were at most 0.5 eV lower.", "As a test of the program alone, VASP made r²SCAN+rVV10 single points on the same structures for 1099 steps of smaller fragments without spin. Its barriers differed from our DFT code's by a mean 0.004 eV (0.6% of their mean size), and by at most 0.03."], "outcome": "The top is a saddle that was converged on DFT's forces, with a negative curvature along its mode. DFT relaxations from its two sides gave the structures before and after it. Those could stop at 0.05 eV/Å, so either may be a shelf and no true minimum.", "top_above_the_reactants_eV": {"rev-vdW-DF2": 0.25, "r²SCAN+rVV10": 0.25, "optB88-vdW": 0.28, "RPBE": 0.28, "range": "0.03 eV, 11% of their mean size (0.03 eV without RPBE)"}, "top_above_the_free_molecule_eV": {"rev-vdW-DF2": -3.7, "r²SCAN+rVV10": -4.2, "optB88-vdW": -3.49, "RPBE": -1.11, "range": "3.09 eV, 99% of their mean size (0.71 eV without RPBE)", "signs": "agree"}, "reaction_energy_eV": {"rev-vdW-DF2": -0.27, "r²SCAN+rVV10": -0.28, "optB88-vdW": -0.26, "RPBE": -0.26, "range": "0.02 eV, 7% of their mean size (0.02 eV without RPBE)", "signs": "agree"}, "rates": {"about": "By transition-state theory, at kT/h over the highest in free energy of the top and the two sides, with no tunnelling, diffusion or count of equivalent paths. Where two fragments meet, a constant is per site, and is to be multiplied by both coverages. The adsorbate's atoms vibrate harmonically on a rigid slab, with imaginary modes and those under 50 cm⁻¹ raised to that, which understates the entropy of what is loosely bound.", "°C": [200, 300, 400], "forward": {"rev-vdW-DF2_zero_point_change_to_the_top_eV": -0.12, "rev-vdW-DF2_prefactor_over_the_top_at_300_°C_per_s": "1.1e+13", "log10_rate_constant_per_s": {"rev-vdW-DF2": [11.5, 11.9, 12.1], "r²SCAN+rVV10": [11.6, 11.9, 12.1], "optB88-vdW": [11.3, 11.7, 11.9], "RPBE": [11.2, 11.6, 11.9], "range": [0.4, 0.3, 0.2], "range_without_RPBE": [0.3, 0.2, 0.2]}}, "backward": {"rev-vdW-DF2_zero_point_change_to_the_top_eV": 0.01, "rev-vdW-DF2_prefactor_over_the_top_at_300_°C_per_s": "5.0e+12", "log10_rate_constant_per_s": {"rev-vdW-DF2": [7.1, 8.1, 8.8], "r²SCAN+rVV10": [6.9, 8.0, 8.7], "optB88-vdW": [6.9, 8.0, 8.7], "RPBE": [6.8, 7.8, 8.6], "range": [0.3, 0.3, 0.2], "range_without_RPBE": [0.2, 0.1, 0.1]}}, "from_the_gas": {"about": "Of an ideal gas that is trapped at every collision, and then either leaves or takes this step, on 15 sites a nm².", "collisions_per_site_and_s_at_10_Pa": [6900.0, 6200.0, 5800.0], "log10_chance_per_collision": {"rev-vdW-DF2": [0.0, 0.0, 0.0], "r²SCAN+rVV10": [0.0, 0.0, 0.0], "optB88-vdW": [0.0, 0.0, 0.0], "RPBE": [0.0, 0.0, 0.0], "range": [0.0, 0.0, 0.0], "range_without_RPBE": [0.0, 0.0, 0.0]}}}, "in_rev-vdW-DF2": {"apart": {"CH3CH(CH3)NCHCHNC(CH2)CH3*": "C to 1 Al and 2 Co; H to 1 Co; C to 1 Co (×2); N to 1 Al; C to 1 Al and 1 Co; N to 1 Al and 1 Co", "CH3CH(CH3)NCHCHNC(CH)CH3*": "C to 1 Al and 2 Co; C to 1 Co (×2); N to 1 Al; C to 1 Al and 1 Co; N to 1 Al and 1 Co", "H*": "H to 2 Co"}, "along_the_path": {"before": {"eV_against_the_top_on_the_structures_mesh": -0.25, "parting_C1–H3_Å": 1.18, "bonded": "C to 1 Al and 2 Co; H to 1 Co; C to 1 Co (×2); N to 1 Al; C to 1 Al and 1 Co; N to 1 Al and 1 Co"}, "top": {"eV_against_the_top_on_the_structures_mesh": 0.0, "parting_C1–H3_Å": 1.67, "bonded": "C to 1 Al and 2 Co; H to 1 Co; C to 1 Co (×2); N to 1 Al; C to 1 Al and 1 Co; N to 1 Al and 1 Co"}, "after": {"eV_against_the_top_on_the_structures_mesh": -0.44, "parting_C1–H3_Å": 2.81, "bonded": "C to 1 Al and 2 Co; H to 2 Co; C to 1 Co (×2); N to 1 Al; C to 1 Al and 1 Co; N to 1 Al and 1 Co"}}, "at_the_top": {"bonds_to_the_slab_Å": {"C1–Co(s)": [1.99, 2.03], "C1–Al(s)": [2.28], "H3–Co(s)": [1.51], "C4–Co(s)": [2.17], "N9–Al(s)": [1.91], "C10–Co(s)": [2.18], "C12–Co(s)": [2.01], "C12–Al(s)": [2.53], "N14–Al(s)": [1.99], "N14–Co(s)": [2.01]}, "own_bonds_Å": {"C1–C4": 1.46, "C4–C5": 1.51, "C4–N9": 1.38, "N9–C10": 1.38, "C10–C12": 1.45, "C12–N14": 1.44, "N14–C15": 1.5, "C15–C17": 1.52, "C15–C21": 1.53}, "bader_charge_e": -1.95, "bader_charges_e": {"C1": -0.53, "C4": 0.34, "C5": 0.03, "N9": -1.34, "C10": 0.27, "C12": 0.18, "N14": -1.24, "C15": 0.33, "C17": 0.02, "C21": 0.01}, "work_function_eV": {"clean": 5.01, "with_it": 4.22}, "d_band_centre_of_the_bonded_atoms_when_clean_eV": -0.72, "largest_move_of_a_slab_atom_Å": 0.17, "wavenumbers_cm-1": "716i 61 80 99 122 154 191 196 209 225 244 251 270 285 300 329 378 396 409 462 492 521 567 596 622 680 793 824 845 872 887 892 920 933 947 981 1002 1083 1100 1118 1140 1151 1211 1267 1274 1303 1319 1340 1348 1353 1360 1383 1420 1423 1428 1437 1443 1450 1870 2853 2867 2920 2933 2936 2956 2989 2994 3001 3002 3006 3010 3029", "structure_Å": "C1 0.00 0.00 1.39; H2 0.57 -0.65 2.08; H3 0.85 1.43 1.40; C4 -1.32 0.31 1.93; C5 -1.86 -0.47 3.10; H6 -1.37 -1.44 3.19; H7 -1.70 0.10 4.04; H8 -2.94 -0.66 3.00; N9 -1.79 1.58 1.67; C10 -3.08 2.00 1.87; H11 -3.76 1.37 2.48; C12 -3.49 3.38 1.75; H13 -4.37 3.62 2.36; N14 -2.61 4.50 1.51; C15 -2.13 5.22 2.73; H16 -1.63 6.13 2.33; C17 -1.09 4.41 3.49; H18 -0.70 4.99 4.34; H19 -1.54 3.48 3.89; H20 -0.26 4.13 2.83; C21 -3.28 5.68 3.63; H22 -3.77 4.84 4.13; H23 -4.03 6.25 3.05; H24 -2.88 6.35 4.41; Al(s) 0.97 -1.46 -0.06; Co(s) -1.30 -0.56 -0.06; Co(s) 0.91 1.02 -0.06; Al(s) -1.33 1.99 -0.14; Co(s) -3.77 2.64 -0.09; Al(s) -3.75 5.26 0.06; Co(s) -1.44 4.35 -0.12"}}, "notes": ["Whatever has over nine atoms other than H is in a wider cell than the rest. Each energy is taken against its own cell's clean slab.", "No barrier was sought between the gas and its adsorbed state."], "doubts": ["Some of these results are doubtful; see the notes after them."], "notes_on_the_results": {"doubts": ["The top had the program's warning on its electronic state: unconfirmed nonmagnetic state."]}, "run_times": ["a search for a fragment's poses with the learned potential PET-MAD (136 atoms): 826 s on 16 vCPUs (AMD EPYC).", "a search for a step's saddles with the learned potential PET-MAD (136 atoms): 2,844 s on 16 vCPUs (Intel Xeon).", "rev-vdW-DF2 search for a saddle and its ends in our DFT code, with the learned potential PET-MAD choosing the steps, 2 runs (136 atoms): 503 to 854 s each on 16 vCPUs (AMD EPYC).", "rev-vdW-DF2 relaxation of a slab in our DFT code (112 atoms): 90 s on 16 vCPUs (AMD EPYC).", "rev-vdW-DF2 single point on a slab in our DFT code, with a search for lower electronic states, 3 runs (112 to 136 atoms): 39 to 1,839 s each on 16 vCPUs (AMD EPYC).", "r²SCAN+rVV10 single point on a slab in our DFT code, with a search for lower electronic states, 2 runs (112 to 136 atoms): 229 to 355 s each on 16 vCPUs (AMD EPYC, Intel Xeon).", "optB88-vdW single point on a slab in our DFT code, with a search for lower electronic states, 2 runs (112 to 136 atoms): 58 to 59 s each on 16 vCPUs (AMD EPYC).", "RPBE single point on a slab in our DFT code, with a search for lower electronic states, 2 runs (112 to 136 atoms): 37 to 48 s each on 16 vCPUs (AMD EPYC).", "searches for saddles and their ends with a learned potential, and not DFT (136 atoms): 41 s on one shared H100.", "rev-vdW-DF2 force constants of an adsorbate by finite differences in our DFT code, 4 runs (136 atoms): 819 to 1,134 s each on 16 vCPUs (AMD EPYC)."]}